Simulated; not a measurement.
{"formula": "CuCrTe4", "space_group": "C2/m", "property": "orbital make-up of the electronic states", "method": {"name": "r²SCAN+rVV10, with Löwdin's projections of the states", "program": "our DFT code", "known_error": "In our tests on 61 crystals, our DFT code and VASP agreed within 0.05 eV on a centre and 1 point on a share nine times in ten, but another choice of orbitals often changes a share by 10 to 60% of itself, and typically moves a centre by 0.1 eV, or by 0.3 for an early metal's d and 0.7 for a metal's p."}, "notes": ["Our DFT code projects the states on free atoms' orbitals, made orthogonal by Löwdin's method, and our own script averages over energy, so counts and shares are approximate.", "A shell's centre is the mean energy of the middle 80% of its filled states, over all its element's atoms, and its marks are the means around their 10% and 90% points. Its count includes its share of the bonds, so a formally empty shell has one too.", "Energies are from the Fermi level, and states are counted down to −12 eV, or −17 for Cr 3d, Te 5s and Te 5p. A shell may have gaps between its marks, so its centre is a mean and needn't be a level. Weight in a distant band can pull a mark far out, and the centre too.", "Densities of states are of both spins, and are converged to about 5%, except beside narrow peaks and in dips. Those at the Fermi level are averaged over about 0.1 eV, so beside a steep edge they take in its tail.", "The rest of the states lies in shells that aren't named, such as most elements' outer s, or in no orbital, as between the atoms. Most metals' empty p shells aren't projected on, so their neighbours' counts and shares take in part of that weight.", "These states are calculated without spin–orbit coupling, which would split Te 5p.", "The remaining notes are on the crystal's structure and ground state.", "r²SCAN+rVV10 can give a metal moments that are too large, or that the real one lacks, and can choose the wrong order."], "caution": "The crystal's structure or ground state is in some doubt; see the notes after the results.", "values": {"filled_shells": {"Cu 3d": {"electrons_per_atom": 9.7, "centre_eV": -3.1, "lower_mark_eV": -4.1, "upper_mark_eV": -2.1}, "Cr 3d": {"electrons_per_atom": 4.9, "centre_eV": -2.2, "lower_mark_eV": -4.4, "upper_mark_eV": -1.1}, "Te 5s": {"electrons_per_atom": 1.9, "centre_eV": -11.45, "lower_mark_eV": -12.9, "upper_mark_eV": -7.5}, "Te 5p": {"electrons_per_atom": 4.3, "centre_eV": -3.14, "lower_mark_eV": -5.5, "upper_mark_eV": -0.9}}, "states_at_the_fermi_level_per_eV_per_atom": 0.23, "mean_states_per_eV_per_atom_in_ranges_from_the_fermi_level": {"−1.5 to 0 eV": 0.59, "−0.3 to 0 eV": 0.26, "0 to 0.3 eV": 0.27, "0 to 1.5 eV": 0.46}, "shares_at_the_fermi_level_percent": {"Te 5p": 75, "Cr 3d": 10, "Cu 3d": 5, "Te 5s": 3, "the rest": 6}, "states_at_the_fermi_level_per_eV_per_atom_of_its_element": {"Cu 3d": 0.075, "Cr 3d": 0.14, "Te 5s": 0.012, "Te 5p": 0.26}}, "structure": {"cell": {"a": 12.622, "b": 3.995, "c": 7.118, "beta": 121.53}, "sites": [["Cu", "2a", 0, 0, 0], ["Cr", "2d", 0, 0.5, 0.5], ["Te", "4i", 0.1152, 0, 0.4137], ["Te", "4i", 0.3526, 0, 0.0557]], "relaxed_in": "r²SCAN+rVV10", "starting_structure": "a calculated one from the Alexandria database"}, "ground_state": {"method": "r²SCAN+rVV10", "program": "our DFT code", "energy_above_hull_meV_per_atom": 54, "magnetic_order": "antiferromagnetic"}, "notes_on_the_results": {"notes": ["Within 1.5 eV of the Fermi level the density of states, per eV and atom and averaged over about 0.1 eV, is highest (1.01) at the lower end of that range. Within 1.5 eV of the Fermi level it is lowest (0.23) at the Fermi level.", "The remaining notes are on the crystal's structure and ground state.", "Another structure of this formula, one built by analogy with a form of AuCrTe₄, in space group P2/m, lies 29 meV per atom below the crystal."]}, "run_times": {"this_property": ["Our DFT code, r²SCAN+rVV10 single point with density of states (12 atoms, 10×10×10 k-mesh, 17×17×17 k-mesh for the density of states, spin-polarised): 7.1 min on 16 vCPUs (Intel Xeon)."]}}